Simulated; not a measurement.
{"formula": "ZnBeSe2", "space_group": "P-4m2", "property": "Seebeck coefficient against doping and temperature", "of": {"carriers": "electrons"}, "method": {"name": "Boltzmann equation at a constant relaxation time, on r²SCAN's bands with spin–orbit coupling", "program": "The DFT code and BoltzTraP2 26.3.1", "known_error": "In our only tests with gaps over 1 eV in r²SCAN, on three oxides and TiCoSb, whose gaps reach 2.2 eV, it fell short of all 14 measured coefficients, typically by a third."}, "notes": ["BoltzTraP2 interpolated the bands from 227 k-points that symmetry leaves distinct, and misses further points near the edges by about 1 meV.", "Each mass is that of one parabolic band with as many electrons and the same conductivity or Seebeck coefficient.", "The values without an axis are for grains of all orientations side by side.", "While one sign of carrier conducts, the coefficient depends on how the relaxation time changes with energy, and not on its length. The second set of values has scattering in proportion to the density of states, which in doped crystals missed measurements by more, nearly always falling short, and sometimes had the wrong sign.", "Doping only moves the Fermi level in the static crystal's bands, which is crude at 10²¹ per cm³. Phonon drag and polarons are left out, and whether the crystal can be so doped or so heated isn't calculated.", "The remaining notes are on the crystal's structure and ground state.", "The gap in r²SCAN is typically 20 to 30% too narrow, by our tests."], "structure": {"cell": {"a": 3.812, "c": 5.469}, "sites": [["Zn", "1a", 0, 0, 0], ["Be", "1c", 0.5, 0.5, 0.5], ["Se", "2g", 0, 0.5, 0.275]], "relaxed_in": "r²SCAN", "starting_structure": "a calculated one from the Open Quantum Materials Database"}, "values": {"net_doping_per_cm3": [1e+18, 1e+19, 1e+20, 1e+21], "seebeck_coefficient_microvolt_per_K": {"300 K": [-346, -180, -100, -44], "600 K": [-516, -328, -182, -85], "900 K": [-620, -425, -250, -120]}, "seebeck_coefficient_with_scattering_by_density_of_states_microvolt_per_K": {"300 K": [-260, -86, -17, -18], "600 K": [-376, -186, -57, -35], "900 K": [-463, -270, -111, -52]}, "seebeck_coefficient_by_axis_microvolt_per_K": {"a": {"300 K": [-343, -174, -91, -42], "600 K": [-502, -314, -170, -81], "900 K": [-605, -410, -238, -117]}, "c": {"300 K": [-362, -215, -127, -48], "600 K": [-570, -380, -215, -91], "900 K": [-662, -465, -279, -128]}}, "conductivity_over_relaxation_time_1e18_per_ohm_m_s": {"300 K": [0.11, 1.0, 7.7, 60], "600 K": [0.084, 0.82, 7.2, 60], "900 K": [0.072, 0.72, 6.7, 59]}, "conductivity_over_relaxation_time_by_axis_1e18_per_ohm_m_s": {"a": {"300 K": [0.14, 1.3, 8.7, 60], "600 K": [0.1, 0.97, 8.0, 59], "900 K": [0.081, 0.79, 7.2, 59]}, "c": {"300 K": [0.047, 0.45, 5.5, 60], "600 K": [0.051, 0.52, 5.6, 60], "900 K": [0.056, 0.56, 5.7, 60]}}, "fermi_level_above_the_conduction_band_bottom_eV": {"300 K": [-0.03, 0.05, 0.16, 0.4], "600 K": [-0.15, -0.02, 0.13, 0.39], "900 K": [-0.3, -0.12, 0.08, 0.37]}, "conductivity_mass_in_electron_masses": {"300 K": [0.26, 0.28, 0.37, 0.47], "600 K": [0.33, 0.34, 0.39, 0.47], "900 K": [0.39, 0.39, 0.42, 0.48]}, "seebeck_mass_in_electron_masses": {"300 K": [0.32, 0.37, 0.77, 1.5], "600 K": [0.59, 0.64, 0.88, 1.5], "900 K": [0.89, 0.91, 1.1, 1.5]}, "highest_power_factor_over_relaxation_time_1e10_W_per_m_K2_s": {"300 K": 12, "600 K": 43, "900 K": 86}, "doping_at_that_power_factor_per_cm3": {"300 K": 1e+21, "600 K": 1e+21, "900 K": 1e+21}, "seebeck_coefficient_at_that_power_factor_microvolt_per_K": {"300 K": -44, "600 K": -85, "900 K": -120}, "with_a_coefficient_of_at_least_100_microvolt_per_K": {"highest_power_factor_over_relaxation_time_1e10_W_per_m_K2_s": {"300 K": 7.5, "600 K": 39}, "doping_at_that_power_factor_per_cm3": {"300 K": 1e+20, "600 K": 6e+20}, "seebeck_coefficient_at_that_power_factor_microvolt_per_K": {"300 K": -101, "600 K": -100}}, "gap_of_these_bands_eV": 2.89}, "ground_state": {"method": "r²SCAN", "program": "dft", "energy_above_hull_meV_per_atom": 27, "magnetic_order": "none"}, "notes_on_the_results": {"notes": ["The bands have a gap of 2.89 eV, against a gap of 3.01 eV without spin–orbit coupling.", "Within 0.3 eV of their bottom, the conduction bands have minima at Γ (one valley), at M (one valley, 0.10 eV higher), at M (one valley, 0.12 eV higher) and at Γ (one valley, 0.19 eV higher). Valleys with a barrier of under 15 meV between them count as one.", "The highest power factor is sought among the dopings of 10¹⁷ to 10²¹ per cm³ that give the coefficient the carriers' own sign, and leave the Fermi level within 0.5 eV of the gap. At 300, 600 and 900 K it is still rising at one of those limits. At 300 and 600 K its coefficient is under 100 μV/K in size, so the carriers' own conduction of heat would leave a poor thermoelectric."]}, "run_times": {"this_property": ["r²SCAN+SOC single point with band energies, 3 runs (4 atoms, 108 k-points): from 17 s (bands at 60 k-points) to 19 s (bands at 70 k-points) on 4 vCPUs (Intel Xeon), summing to 53 s.", "r²SCAN+SOC single point with band energies (4 atoms, 108 k-points, bands at 122 k-points): 12 s on 16 vCPUs (Intel Xeon).", "BoltzTraP2, band interpolation and Boltzmann transport (4 atoms, 12 bands, 227 irreducible k-points): 20 s on 4 vCPUs (AMD EPYC).", "BoltzTraP2, band interpolation and search for valleys (4 atoms, 12 bands, 227 irreducible k-points): 20 s on 4 vCPUs (AMD EPYC).", "Together these used 9.4 vCPU-minutes."]}}